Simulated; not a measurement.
{"formula": "BaAgAuSiTe4", "space_group": "C2", "property": "Bader charges", "method": {"name": "r²SCAN+rVV10, with Bader's analysis of the density", "program": "our DFT code", "known_error": "In our tests on over 100 crystals, our DFT code's and VASP's mean charges of an element differed by 0.01 e in the median, and by about 0.3 e at most, in perchlorates, where our DFT code's match a calculation with all the electrons."}, "notes": ["Sites are numbered by element in the order of the structure's list, and are given only where an element's atoms differ by 0.05 e or more.", "A Bader charge is not an oxidation state: in a salt it's usually smaller, and in an alloy it also counts how the atoms share the space.", "Our own script averages the atoms' charges, and gives any maximum of the density on a bond between two like atoms of a non-metal or metalloid to those atoms.", "The values leave out spin–orbit coupling.", "The remaining notes are on the crystal's structure and ground state.", "r²SCAN+rVV10 puts Cu's and Ag's filled d levels too high, so such a compound's gap is typically 0.6 to 1.1 eV too narrow, and can close."], "values": {"mean_charges_e": {"Ag": 0.16, "Ba": 1.45, "Au": -0.26, "Si": 0.88, "Te": -0.56}, "charges_of_unlike_sites_e": {"Te1": -0.49, "Te2": -0.63}, "mean_basin_volumes_Å3": {"Ag": 23.7, "Ba": 29.2, "Au": 27.8, "Si": 15.8, "Te": 39.7}}, "structure": {"cell": {"a": 10.66, "b": 8.776, "c": 7.334, "beta": 131.82}, "sites": [["Ag", "2a", 0, 0, 0], ["Ba", "2b", 0, 0.6621, 0.5], ["Au", "2a", 0, 0.3273, 0], ["Si", "2b", 0, 0.1592, 0.5], ["Te", "4c", 0.1858, 0.3233, 0.8836], ["Te", "4c", 0.1899, -0.0048, 0.494]], "relaxed_in": "r²SCAN+rVV10", "starting_structure": "a calculated one from the Open Quantum Materials Database"}, "ground_state": {"method": "r²SCAN+rVV10", "program": "our DFT code", "energy_above_hull_meV_per_atom": 33, "magnetic_order": "none"}, "run_times": {"this_property": ["Our DFT code, r²SCAN+rVV10 single point with Bader charges (8 atoms, 180 k-points): 47 s on 4 vCPUs (AMD EPYC)."]}}